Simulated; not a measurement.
{"formula": "Ba3AsI2", "space_group": "C2/m", "property": "electric field gradients and quadrupole couplings", "method": {"name": "r²SCAN+rVV10", "program": "dft", "known_error": "In our tests on 74 crystals, 83 quadrupole couplings of various elements lay typically 10% from the measured ones, and within 25% four times in five, though small ones can be far off."}, "notes": ["The gradients are for atoms at rest. Vzz is the tensor's principal value of largest size. A coupling is the size of eQVzz/h, for the isotope's tabulated quadrupole moment Q (Stone, IAEA, INDC(NDS)-0833, 2021). A site's number counts its element's sites in the structure's order.", "Spin–orbit coupling is left out, which can move the gradients at and beside I. In our tests it moved some heavy elements' by next to nothing, and Bi's in Bi₂Se₃ by over half."], "caution": "Some of these results are doubtful; see the notes after them.", "structure": {"cell": {"a": 8.41, "b": 14.501, "c": 8.515, "beta": 109.04}, "sites": [["Ba", "4i", 0.2851, 0, 0.783], ["Ba", "8j", 0.2464, 0.321, 0.7767], ["As", "4g", 0, 0.3322, 0], ["I", "2a", 0, 0, 0], ["I", "2d", 0, 0.5, 0.5], ["I", "4h", 0, 0.157, 0.5]], "relaxed_in": "r²SCAN+rVV10", "starting_structure": "a calculated one from the Alexandria database"}, "values": {"sites": {"Ba1": {"Vzz_1e21_V_per_m2": 6.33, "asymmetry": 0.69, "isotope": "137Ba", "quadrupole_coupling_size_MHz": 36.1, "highest_NQR_line_MHz": 19.4}, "Ba2": {"Vzz_1e21_V_per_m2": 6.46, "asymmetry": 0.73, "isotope": "137Ba", "quadrupole_coupling_size_MHz": 36.9, "highest_NQR_line_MHz": 20.0}, "As": {"Vzz_1e21_V_per_m2": 1.23, "asymmetry": 0.16, "isotope": "75As", "quadrupole_coupling_size_MHz": 9.26, "highest_NQR_line_MHz": 4.65}, "I1": {"Vzz_1e21_V_per_m2": 1.91, "asymmetry": 0.04, "Vzz_axis": "at 74° to its shortest bond (to Ba)", "isotope": "127I", "quadrupole_coupling_size_MHz": 31.9, "highest_NQR_line_MHz": 9.55}, "I2": {"Vzz_1e21_V_per_m2": -2.7, "asymmetry": 0.06, "Vzz_axis": "towards a neighbouring Ba", "isotope": "127I", "quadrupole_coupling_size_MHz": 44.9, "highest_NQR_line_MHz": 13.5}, "I3": {"Vzz_1e21_V_per_m2": 1.42, "asymmetry": 0.22, "Vzz_axis": "towards a neighbouring Ba", "isotope": "127I", "quadrupole_coupling_size_MHz": 23.7, "highest_NQR_line_MHz": 7.03}}}, "ground_state": {"method": "r²SCAN+rVV10", "program": "dft", "energy_above_hull_meV_per_atom": 0, "magnetic_order": "none"}, "notes_on_the_results": {"notes": ["By Löwdin's projections, I1's p orbital along the axis of Vzz holds 1.75 electrons, and the two across it 1.73 each on average; I2's p orbital along the axis of Vzz holds 1.74 electrons, and the two across it 1.76 each on average; I3's p orbital along the axis of Vzz holds 1.77 electrons, and the two across it 1.76 each on average. These counts move charge from anions to cations, so they compare only between sites with like neighbours, and to about 0.03 electron. In our tests an imbalance of under 0.2 electron followed the gradient poorly.", "At Ba1, Ba2 and As, a coarser mesh of k-points may change the gradient by up to a quarter, or by 0.04 × 10²¹ V/m² where it is small."]}, "run_times": {"this_property": ["r²SCAN+rVV10 single point with electric field gradients, 2 runs (12 atoms): 43 s (192 k-points) and 66 s (448 k-points) on 16 vCPUs (Intel Xeon).", "r²SCAN+rVV10 single point (12 atoms, 192 k-points): 39 s on 16 vCPUs (Intel Xeon).", "Together these used 39 vCPU-minutes."]}}